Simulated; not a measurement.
{"formula": "Tl3In3VBr8", "space_group": "R-3m", "property": "band gap", "method": {"name": "HSE06, without phonons or spin–orbit coupling, but for the values that name the coupling", "program": "dft", "known_error": "In our tests on 44 magnetic insulators of 3d metals, HSE06 missed the measured gap, mostly an edge of absorption, by 0.7 eV on average, and was usually too wide."}, "notes": ["Whether the gap is direct is judged in the zone of the magnetic cell, which is twice as large as the crystal's primitive cell and folds its bands.", "HSE06 can hold up moments and open a false gap in a compound that is really a metal, as many with one d electron or a mixed valence are.", "That is with the moments along c, and is only an estimate, since a magnet's band edges may be other states in the two methods.", "The remaining notes are on the crystal's structure and ground state.", "r²SCAN+U+rVV10 can choose the wrong magnetic order, or give one to a crystal that really has none."], "caution": "The crystal's structure or ground state is in some doubt; see the notes after the results.", "structure": {"cell": {"a": 9.18, "c": 22.548}, "sites": [["Tl", "9d", 0.5, 0, 0.5], ["In", "9e", 0.5, 0, 0], ["V", "3a", 0, 0, 0], ["Br", "6c", 0, 0, 0.2509], ["Br", "18h", 0.1389, 0.8611, 0.0688]], "relaxed_in": "r²SCAN+U+rVV10 (U = 1 eV on V)", "starting_structure": "a calculated one from the Alexandria database"}, "values": {"band_gap_eV": 2.09, "gap_type": "direct", "least_direct_gap_eV": 2.09, "band_gap_with_spin_orbit_eV": 1.97, "sizes_of_the_largest_moments_within_atomic_spheres_μB": {"V": 2.62}}, "ground_state": {"method": "r²SCAN+U+rVV10", "program": "dft", "energy_above_hull_meV_per_atom": 78, "band_gap_eV": 1.6, "band_gap_with_spin_orbit_eV": 1.48, "magnetic_order": "antiferromagnetic", "kind_of_order_is_decided_in_this_method": false}, "notes_on_the_results": {"notes": ["The gap with spin–orbit coupling is HSE06's, less the 0.12 eV that the coupling takes from the gap in r²SCAN+U+rVV10 on this structure.", "The remaining notes are on the crystal's structure and ground state.", "The magnetic order is undecided, since the lowest states are too close to rank with confidence. The spins lie 9.2 Å or more apart and hardly couple, so they would be paramagnetic at all but the lowest temperatures.", "The gap depends on the order: in r²SCAN+U+rVV10 and on the same k-points, another state, with a net moment of 3.0 μB per formula unit, has a gap that is 0.18 eV narrower.", "The ground state's band edges weren't searched for again with spin–orbit coupling, so its gap with that may be too wide."]}, "run_times": {"this_property": ["HSE06 single point with band energies (30 atoms, 9 k-points, bands at 5 k-points, spin-polarised): 2.1 min on 32 vCPUs (Intel Xeon).", "PBEsol+U single point (30 atoms, 3 k-points, spin-polarised): 22 s on 4 vCPUs (Intel Xeon).", "HSE06 single point (30 atoms, 9 k-points, spin-polarised): 34 s on 32 vCPUs (Intel Xeon).", "Together these used 87 vCPU-minutes."]}}